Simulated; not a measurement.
{"formula": "SrCa3Te4", "space_group": "Cmmm", "property": "point defect", "of": {"defect": "Li on Sr's site"}, "method": {"name": "HSE06 supercell at one k-point, with the atoms held where r²SCAN+rVV10 left them after a search in PBEsol, and corrected for its size", "program": "VASP 6.6.1, with our DFT code for the band gap and the permittivities, and pydefect 0.10.1 for the correction", "known_error": "Only two deep acceptors' levels were checked, which were 0.06 and 0.13 eV deeper than measured; it binds localised holes less deeply than our study in r²SCAN, by up to 2 eV in the widest gaps."}, "notes": ["Charges from +3 to −1 were calculated, in a supercell of 48 atoms whose images lie 12.0 Å apart. There, at one mean-value k-point, away from Γ, VASP relaxed 15 defect structures with PBEsol, and then, with r²SCAN+rVV10, the best at each charge that the defect held. A relaxation stops, often at its first step in the second functional, once it is predicted to gain under 4 meV more in the first or 8 meV in the second, and that gain is counted. One that runs out of steps may have up to 50 meV left. The size correction (after Kumagai and Oba) uses a static permittivity of 11.2.", "Only the nearest neighbours are listed, so longer bonds may be left out.", "A shallow level's depth isn't the hybrid's own, since the model takes its mass and permittivity from the study in r²SCAN.", "The remaining notes are on the crystal's structure and ground state.", "The gap in r²SCAN+rVV10 is typically 20 to 30% too narrow, by our tests.", "With spin–orbit coupling a gap in r²SCAN+rVV10 is usually too narrow, so it needn't be nearer the real one than the gap without."], "values": {"host_band_gap_eV": 2.31, "stable_charges": [0, -1], "further_charges_may_be_stable": true, "transition_levels": [{"charges": "0/-1", "above_valence_band_eV": 0.05, "below_conduction_band_eV": 2.26, "kind": "shallow acceptor"}]}, "structure": {"cell": {"a": 9.095, "b": 12.858, "c": 4.545}, "sites": [["Sr", "2a", 0, 0, 0], ["Ca", "2b", 0.5, 0, 0], ["Ca", "4f", 0.25, 0.25, 0.5], ["Te", "4h", 0.2586, 0, 0.5], ["Te", "4i", 0, 0.2543, 0]], "relaxed_in": "r²SCAN+rVV10", "starting_structure": "a calculated one from the Alexandria database"}, "ground_state": {"method": "r²SCAN+rVV10", "program": "our DFT code", "energy_above_hull_meV_per_atom": 9, "magnetic_order": "none"}, "notes_on_the_results": {"notes": ["VASP then ran HSE06 on two of the defect's structures and on the perfect cell, with the atoms held. Those are the states that were stable in r²SCAN or might become so, and the hybrid hasn't tested any other charge. The valence-band top is the perfect cell's highest level, moved by r²SCAN's step from its k-point to the true top, and the gap of 2.3 eV is HSE06's by our DFT code. These values leave out spin–orbit coupling, which narrows the ground state's gap by 0.27 eV.", "As the Fermi level rises through the gap, the defect's charge goes from 0 to −1. (0/−1) is shallow: no deeper state of its hole was found, and a hydrogen-like model with a calculated band mass of 0.48 free-electron masses binds it by roughly 0.052 eV. No positive state was found to be stable in the gap (but no starting structure put a second hole into the first one's distortion).", "Counting from the valence-band top, the study from r²SCAN+rVV10's energies, in the same gap, has (0/−1) at 0.16 eV. That study's energy at a charge of 0 isn't plain r²SCAN's, whose self-interaction tends to spread a carrier. The trapped hole's energy is taken from its orbital, as calculated in the same structure without that carrier.", "At a charge of −1, it has 6 Te at 3.18 to 3.26 Å, where Sr had 6 Te at 3.27 Å."]}, "run_times": {"this_property": ["Our DFT code, r²SCAN single point, 2 runs (8 atoms): 9 s (32 k-points) and 18 s (128 k-points) on 4 vCPUs (AMD EPYC).", "Our DFT code, r²SCAN single point with band energies, 2 runs (8 atoms, 32 k-points): 10 s (bands at 15 k-points) and 16 s (bands at 63 k-points) on 4 vCPUs (AMD EPYC).", "Our DFT code, HSE06 single point with band energies (8 atoms, 45 k-points, bands at 1 k-point): 47 s on 16 vCPUs (Intel Xeon).", "Our DFT code, r²SCAN single point with band energies (8 atoms, 105 k-points, bands at 4 k-points): 10 s on 4 vCPUs (Intel Xeon).", "Our DFT code, r²SCAN DFPT Γ-point phonons, permittivity and Born charges with their ground state (8 atoms, 54 k-points, further k-points of its own for the field's response): 1.9 min on 16 vCPUs (Intel Xeon).", "pydefect, finite-size charge corrections, 24 runs: 1 to 5 s each on 4 vCPUs, summing to 47 s.", "Its runs, timed or not, include those on the perfect crystal, and the semilocal search for the defect's structures."]}}